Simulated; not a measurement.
{"material": "amorphous Ta₆₉Ga₂₆Bi₅ oxide", "nominal_atomic_percent": {"Bi": 1.57, "Ga": 8.15, "O": 68.65, "Ta": 21.63}, "how_its_cells_were_made": "The learned potential PET-MAD-S 1.6 cooled 6 melts of about 102 atoms (starting temperature 3800 to 4500 K) at 84 to 99 K/ps, with its pressure corrected to DFT's, to 45% of their starting temperature, and then to 300 K in a few ps. VASP, in r²SCAN+rVV10 without spin, then relaxed each glass's atoms and volume at 0 K. Springs kept the hot anions from pairing. So fast a quench leaves more disorder than a real glass has, and the composition may really crystallise or unmix.", "cell": "Number 4 of 6. One cell's values scatter about the glass's.", "atoms_in_the_cell": {"Bi": 2, "Ga": 8, "O": 70, "Ta": 22}, "structure": {"method": "A learned potential's quench, last relaxed in r²SCAN+rVV10 by our DFT code.", "cubic_cell_side_angstrom": 11.144, "positions_angstrom": {"Bi": [[0.47, 7.11, 9.13], [8.91, 5.03, 3.15]], "Ga": [[10.94, 4.29, 7.21], [2.54, 3.0, 4.87], [5.84, 6.19, 1.15], [3.26, 10.85, 0.88], [10.7, 3.04, 10.44], [0.7, 9.89, 2.84], [1.15, 1.9, 1.65], [7.03, 0.14, 3.49]], "O": [[0.87, 2.83, 6.32], [8.27, 1.01, 2.03], [7.89, 5.75, 8.87], [3.78, 1.47, 0.64], [4.93, 3.56, 1.1], [3.5, 3.66, 6.64], [9.07, 6.14, 5.02], [2.29, 1.36, 7.98], [5.63, 10.64, 4.54], [8.67, 7.23, 2.96], [4.39, 3.53, 4.01], [11.12, 8.64, 7.69], [10.01, 4.76, 10.47], [0.36, 8.97, 10.58], [3.73, 0.14, 2.73], [9.07, 4.05, 6.76], [1.11, 6.45, 0.32], [3.79, 6.26, 7.78], [8.85, 2.57, 10.52], [4.29, 6.1, 5.11], [7.11, 3.52, 4.64], [6.74, 8.1, 4.83], [10.82, 5.79, 2.6], [8.31, 0.97, 4.6], [0.24, 3.04, 8.64], [4.92, 1.09, 9.13], [10.29, 5.98, 7.6], [5.81, 8.01, 7.58], [2.46, 10.88, 10.21], [8.05, 9.66, 3.26], [6.71, 5.48, 6.2], [1.91, 4.74, 4.89], [1.39, 11.06, 1.4], [6.27, 5.62, 3.06], [8.5, 7.86, 6.65], [4.03, 9.01, 5.45], [9.51, 1.53, 6.98], [1.52, 8.16, 2.09], [6.39, 1.42, 0.2], [10.03, 0.28, 0.22], [0.96, 2.01, 10.98], [6.6, 7.85, 1.39], [4.0, 6.31, 1.46], [10.45, 8.83, 4.94], [1.55, 5.04, 7.71], [3.11, 1.23, 5.18], [10.61, 2.66, 1.91], [4.8, 10.87, 7.07], [7.78, 10.05, 0.36], [0.43, 11.04, 6.11], [5.92, 1.53, 2.92], [7.19, 10.38, 6.75], [3.75, 9.12, 0.89], [3.54, 3.46, 9.58], [0.02, 0.21, 8.9], [10.37, 9.03, 2.1], [2.82, 7.48, 9.94], [2.35, 2.52, 2.88], [11.02, 0.34, 3.46], [6.47, 3.54, 9.78], [4.44, 9.38, 9.26], [7.42, 5.18, 0.72], [7.71, 0.38, 9.26], [9.73, 3.03, 4.42], [5.47, 6.57, 10.35], [2.33, 9.79, 7.39], [6.79, 2.11, 6.95], [9.35, 7.43, 0.44], [1.71, 7.4, 5.94], [1.89, 9.81, 4.29]], "Ta": [[3.62, 10.73, 4.52], [5.68, 4.9, 4.61], [5.79, 9.13, 6.06], [2.73, 5.86, 6.15], [2.44, 3.27, 8.1], [0.48, 10.81, 10.62], [8.36, 6.03, 7.01], [4.6, 7.43, 9.0], [6.46, 0.55, 7.87], [9.72, 1.55, 3.16], [8.09, 4.53, 10.29], [8.29, 2.55, 5.76], [5.05, 2.58, 10.54], [10.97, 7.23, 1.46], [8.22, 8.64, 1.52], [4.36, 2.29, 2.43], [8.12, 0.75, 11.11], [0.81, 9.12, 6.14], [3.42, 10.77, 8.5], [0.16, 1.24, 7.3], [2.82, 7.51, 0.75], [8.68, 8.1, 4.68]]}}, "density": {"method": "The volume that VASP's r²SCAN+rVV10 gave after the learned potential's quench.", "known_error": "It was 4% from the measured density (root mean square) in 45 oxide glasses and dense films.", "g_per_cm3": 7.29}, "thermal_conductivity": {"method": "Calculated by the harmonic theory of Allen and Feldman, in r²SCAN+rVV10 without spin, by our plane-wave PAW DFT code. That relaxed the cell's atoms again at its volume, to 0.003 eV/Å, and found its force constants by perturbation theory, at 500 eV and Γ. They were interpolated to 4×4×4 wavevectors, with the long-ranged forces of the Born charges. A mode's diffusivity sums its couplings to the others by the heat flux, and we gave that sum's delta function a Gaussian's standard deviation of 1.1 meV, which is four spacings of the lower half of the modes. The modes have Bose–Einstein statistics, and the structure is frozen at every temperature. Anharmonicity, the long free paths of sound waves, any electrons' heat and a film's interfaces are left out.", "known_error": "It usually reads low, and it failed its check on films. For about 55 bulk oxide glasses at room temperature, it gave a median 0.8 of the measured value, and 0.65 to 1.1 for eight in ten. About a quarter of those were measured as diffusivities, which we multiplied by our own heat capacities. For 19 oxide and nitride films the median was 0.8 too, but that range was 0.5 to 1.6, and it predicted the changes between one laboratory's films no better than assuming none. In–Zn and In–Ga–Zn oxides read 0.45 to 0.75, and no oxide of Hf or Zr could be checked. Other temperatures are nearly unchecked, and the cold values can be much lower still, as Si₃N₄'s was at 100 K.", "cautions": ["Some of these results are doubtful; see the notes after them."], "at_300_k_w_per_m_k": 0.627, "along_x_y_and_z_at_300_k_w_per_m_k": [0.655, 0.594, 0.633], "by_temperature_w_per_m_k": {"100 K": 0.319, "150 K": 0.432, "200 K": 0.516, "250 K": 0.579, "300 K": 0.627, "400 K": 0.691, "500 K": 0.728, "600 K": 0.752}, "notes_on_the_results": {"cautions": ["In this cell, some interpolated modes away from Γ are imaginary, and are left out."]}}, "dielectric_response": {"method": "Perturbation theory in r²SCAN+rVV10 by our DFT code, on a shifted 2×2×2 mesh, with the ions' part from the harmonic modes at Γ. One soft mode can dominate that part in a cell.", "known_error": "These weren't themselves checked against measurements. In 356 oxide cells both constants were a median 2% above those of a method in VASP, whose static constant erred by about 25% against measured oxides. That one was 1.6 to 1.8 times too high for five of nine films with much La or Zr, and only 0.4 to 0.6 of the four highest measured constants, those of Nb₂O₅, SrTa₂O₆, LaLuO₃ and a bismuth borate.", "electronic_dielectric_constant": 4.16, "static_dielectric_constant": 22.2, "mean_born_charges_e": {"Bi": 4.5, "Ga": 3.42, "O": -2.37, "Ta": 5.89}}, "run_times": ["r²SCAN+rVV10 relaxation, perturbation theory with a field and Allen–Feldman sums in our DFT code (102 atoms): 617 s on 16 vCPUs (AMD EPYC)."]}